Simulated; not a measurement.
{"formula": "LiTl2AgSe4", "space_group": "I-4", "property": "band gap", "method": {"name": "HSE06, without phonons or spin–orbit coupling, but for the values that name the coupling", "program": "dft", "known_error": "In our tests on 80 compounds of Cu or Ag, HSE06 missed the measured gap by 0.35 eV on average, and was usually too narrow."}, "notes": ["The change that spin–orbit coupling makes to the gap is from HSE06 made self-consistent with it."], "values": {"band_gap_eV": 0.86, "gap_type": "direct", "valence_top_at": "Γ", "conduction_bottom_at": "Γ", "least_direct_gap_eV": 0.86, "band_gap_with_spin_orbit_eV": 0.75, "least_direct_gap_with_spin_orbit_eV": 0.75}, "structure": {"cell": {"a": 6.063, "c": 12.073}, "sites": [["Li", "2a", 0, 0, 0], ["Tl", "2b", 0, 0, 0.5], ["Tl", "2c", 0, 0.5, 0.25], ["Ag", "2d", 0, 0.5, 0.75], ["Se", "8g", 0.2364, 0.2431, 0.8782]], "relaxed_in": "r²SCAN+rVV10", "starting_structure": "a calculated one, made by putting other elements into a structure from the Materials Project or the Crystallography Open Database and relaxing it with the learned potential PET-OMat"}, "ground_state": {"method": "r²SCAN+rVV10", "program": "dft", "energy_above_hull_meV_per_atom": 18, "band_gap_eV": 0.36, "band_gap_with_spin_orbit_eV": 0.29, "magnetic_order": "none"}, "notes_on_the_results": {"notes": ["The coupling changes the ground state's gap by at most a third, and on average narrows its direct gaps by under a third of the least one, so the bands are taken not to be inverted by it."]}, "run_times": {"this_property": ["HSE06 single point with band energies (8 atoms, 75 k-points, bands at 2 k-points): 15 s on 16 vCPUs (AMD EPYC).", "HSE06 single point (8 atoms, 75 k-points): 25 s on 16 vCPUs (Intel Xeon).", "HSE06+SOC single point (8 atoms, 75 k-points): 4.3 min on 16 vCPUs (Intel Xeon).", "HSE06+SOC single point with band energies (8 atoms, 75 k-points, bands at 3 k-points): 3.9 min on 32 vCPUs (Intel Xeon).", "Together these used 3.4 vCPU-hours."]}}